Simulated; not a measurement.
{"formula": "Sr2RhZrO6", "space_group": "Fm-3m", "property": "magnetic ground state among collinear orders", "method": {"name": "r²SCAN", "program": "dft", "known_error": "On oxides and halides that come out as metals without a U in our tests, it told rightly whether a magnet has a net moment or is an antiferromagnet in 25 of 44, and gave moments to 32 of 38 that have no magnetic order. Its competing phases and elements may have used any of our builds. Put on one zero, their energies agreed within 0.13 meV per atom in nine of ten, but about one magnetic run in fifty ended in another state."}, "notes": ["The moments are spins alone, and a site's is that within a sphere whose radius is about 0.4 of its atom's shortest bond. That holds only a third to three quarters of a 4d or 5d ion's spin.", "Without a U, r²SCAN can turn an insulating oxide or halide with moments into a metal.", "r²SCAN can give a metal moments that are too large, or that the real one lacks, and can choose the wrong order."], "caution": "Some of these results are doubtful; see the notes after them.", "structure": {"cell": {"a": 8.045}, "sites": [["Sr", "8c", 0.25, 0.25, 0.25], ["Rh", "4a", 0, 0, 0], ["Zr", "4b", 0.5, 0.5, 0.5], ["O", "24e", 0.2446, 0, 0]], "relaxed_in": "r²SCAN", "starting_structure": "a calculated one from the Alexandria database"}, "values": {"magnetic_order": "ferromagnetic", "kind_of_order_is_decided_in_this_method": true, "net_moment_μB_per_formula_unit": 1.0, "magnetisation_T": 0.09, "site_moments_μB": {"Rh": 0.5, "O": 0.06}, "spin_polarisation_at_fermi_level_percent": -100, "whole_band_gap_of_the_insulating_spin_eV": 2.34, "list_of_orders": [{"order": "parallel spins", "energy_meV_per_magnetic_atom": 0}, {"order": "spins opposed in 1/4 of the Rh–Rh pairs at 5.69 Å", "energy_meV_per_magnetic_atom": 18.7}, {"order": "spins opposed in half of the Rh–Rh pairs at 5.69 Å (0.4 μB on Rh)", "energy_meV_per_magnetic_atom": 35}, {"order": "spins opposed in 2/3 of the Rh–Rh pairs at 5.69 Å (0.2 μB on Rh)", "energy_meV_per_magnetic_atom": 44}]}, "ground_state": {"method": "r²SCAN", "program": "dft", "energy_above_hull_meV_per_atom": 9}, "notes_on_the_results": {"notes": ["By their coarse meshes of k-points, the list's energies can be several meV off.", "The polarisation is averaged over about 0.1 eV, and is negative since it favours the minority spin.", "The crystal lies 9 meV per atom above another structure of this formula, one built by analogy with a form of Sr₂ZrVO₆, in space group P-1.", "This is the lowest state found from 15 collinear starts. The list's distances and energies, per Rh, are from rougher runs with fewer k-points, on the structure relaxed from parallel spins. With the full k-points, and relaxed only where that promised a gain, the best other state of short period (spins opposed in half of the pairs at 5.69 Å) lies 31 meV per Rh higher. An order that turns over less often, as with two layers up and two down, or unevenly, as with one spin in four, lies closer to parallel spins, at +19.1 meV per Rh with the full k-points, but isn't counted as the best other state. The list leaves out the state without moments, which lies at +50.", "The Rh ions lie on a symmetry axis and, by a rough count from the net moment, may have their d level partly filled. Uniform strains that split it led to no clearly lower state, but no run started from a Jahn–Teller distortion that alternates from ion to ion. So r²SCAN could have missed a gap that needs such a distortion, or an order of the orbitals or charges.", "It is a half-metal, with its gap in the majority spin.", "The ground state leaves out spin–orbit coupling, which is strong on Rh, and can change or remove the moments, and with them the order and any gap."]}}